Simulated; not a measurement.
{"formula": "BiAm3Sn4O14", "space_group": "R-3m", "property": "band gap", "method": {"name": "HSE06, without phonons or spin–orbit coupling", "program": "our DFT code", "known_error": "We have no test on such magnets, and in our tests on four magnetic dioxides of actinides HSE06 missed the measured gap by 0.3 eV on average."}, "notes": ["The least direct gap is taken within one spin.", "With americium this gap may depend on the code: in our one test, of its diiodide, VASP's was 0.4 eV narrower than our DFT code's.", "Spin–orbit coupling, which is left out, splits a partly filled f shell, and may change this gap markedly.", "Coordinates of k are in the reciprocal axes of the conventional cell.", "The remaining notes are on the crystal's structure and ground state.", "Nearly all the compounds of Am from which the hull is built are copies of like elements' compounds, so a missing competing phase is likelier than usual.", "A partly filled 5f shell has several states in r²SCAN, and a calculation can end in one that is up to 0.1 eV per atom above the lowest, with another gap and another ranking of the magnetic orders. In our tests against measurement, r²SCAN bound trivalent americium too weakly, by about 0.8 eV for each Am atom, and tetravalent by 0.4. So it can make americium divalent where it really isn't.", "The ground state's moments on americium are the spins alone, without the orbital moments that spin–orbit coupling brings. In trivalent americium, the usual kind, the orbital moment cancels the spin, so americium may really have no moment.", "r²SCAN puts the filled 5f levels of americium too high and the empty ones too low, so the real gap may be much wider than r²SCAN's, as it was by 1.5 to 2 eV in our tests of three dioxides.", "r²SCAN can choose the wrong magnetic order, or give one to a crystal that really has none."], "caution": "The crystal's structure or ground state is in some doubt; see the notes after the results.", "values": {"band_gap_eV": 2.98, "gap_type": "indirect", "valence_top_at": "zone-boundary point k = (0, 0, 1.5)", "conduction_bottom_at": "Γ", "least_direct_gap_eV": 3.04, "least_direct_gap_at": "Γ", "band_gap_with_spin_orbit_eV": null}, "structure": {"cell": {"a": 7.49, "c": 18.314}, "sites": [["Bi", "3a", 0, 0, 0], ["Am", "9d", 0.5, 0, 0.5], ["Sn", "3b", 0, 0, 0.5], ["Sn", "9e", 0.5, 0, 0], ["O", "6c", 0, 0, 0.1263], ["O", "18h", 0.1379, 0.8621, 0.6943], ["O", "18h", 0.1389, 0.8611, 0.4445]], "relaxed_in": "r²SCAN", "starting_structure": "a guess, made by putting other elements into another crystal's structure, with its cell estimated from like compounds, by learned potentials and a fit to DFT's volumes"}, "ground_state": {"method": "r²SCAN", "program": "our DFT code", "energy_above_hull_meV_per_atom": 6, "band_gap_eV": 0.49, "band_gap_with_spin_orbit_eV": 0.41, "magnetic_order": "ferromagnetic", "kind_of_order_is_decided_in_this_method": false}, "notes_on_the_results": {"notes": ["Both edges belong to the majority spin.", "HSE06 with spin–orbit coupling isn't set up here for magnets. The change that the coupling makes in r²SCAN would leave a gap of 2.90 eV, but what it does to this partly filled shell there needn't hold in HSE06.", "The remaining notes are on the crystal's structure and ground state.", "The magnetic order is undecided, since the lowest states are too close to rank with confidence.", "The gap depends on the order: in r²SCAN and on the same k-points, another state, with opposed spins and no net moment, has a gap that is 0.12 eV wider."]}, "run_times": {"this_property": ["Our DFT code, HSE06 single point with band energies, 2 runs (22 atoms, 3×3×3 k-mesh, bands at 3 k-points, spin-polarised): 2.6 to 3.8 min each on 16 vCPUs (Intel Xeon).", "Our DFT code, PBEsol+U single point, 2 runs (22 atoms, 2×2×2 k-mesh, spin-polarised): 18 to 22 s each on 4 vCPUs (Intel Xeon).", "Our DFT code, PBEsol+U search for the lowest filling of the orbitals (22 atoms, 2×2×2 k-mesh, spin-polarised, light settings): 16 s on 4 vCPUs (Intel Xeon).", "Together these used 1.8 vCPU-hours."]}}